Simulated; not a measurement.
{"formula": "ThAg2P2", "space_group": "P-3m1", "property": "spin–orbit splittings at the band edges", "method": {"name": "r²SCAN with spin–orbit coupling", "program": "dft", "known_error": "In our tests on 11 semiconductors with no atom heavier than tellurium, r²SCAN's split-off energies were typically 5% under the measured ones (in Carrier and Wei, arXiv:cond-mat/0403409), while its gaps are usually too narrow, and its spin splittings have had only one test against measurement (Sakano et al., arXiv:1205.3005)."}, "notes": ["The bands, and so the gap, were made self-consistent with spin–orbit coupling, with no atom moved.", "The crystal has an inversion, which with time reversal keeps every level twofold, so no band's spins are split.", "The remaining notes are on the crystal's structure and ground state.", "The gap in r²SCAN is typically 20 to 30% too narrow, by our tests."], "values": {"r²SCAN_gap_without_the_coupling_eV": 1.24, "r²SCAN_gap_with_the_coupling_eV": 1.2, "valence_top_at": "Γ", "conduction_bottom_at": "L", "valence_spin_splitting_meV": 0, "valence_spin_splitting_coefficient_α_eV_Å": 0, "conduction_spin_splitting_meV": 0, "conduction_spin_splitting_coefficient_α_eV_Å": 0}, "structure": {"cell": {"a": 4.244, "c": 6.756}, "sites": [["Th", "1a", 0, 0, 0], ["Ag", "2d", "1/3", "2/3", 0.3703], ["P", "2d", "1/3", "2/3", 0.7664]], "relaxed_in": "r²SCAN", "starting_structure": "a guess, made by putting other elements into another crystal's structure, and relaxing or resizing it with learned potentials"}, "ground_state": {"method": "r²SCAN", "program": "dft", "energy_above_hull_meV_per_atom": 2, "magnetic_order": "none"}, "notes_on_the_results": {"notes": ["Without the coupling, neither edge is a threefold level that lies clear of the other bands, so no split-off energy is given."]}, "run_times": {"this_property": ["r²SCAN+SOC single point with band energies (5 atoms, 108 k-points, with a search for the band edges over many further k-points): 6 s on 16 vCPUs (AMD EPYC)."]}}